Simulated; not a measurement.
{"formula": "Mg2HgZnS4", "space_group": "I-42m", "property": "point defect", "of": {"defect": "Mg vacancy"}, "method": {"name": "r²SCAN supercell at one k-point, searched from several starting structures in PBEsol, corrected for its size, and set against HSE06's band edges", "program": "VASP 6.6.1, with our DFT code for the band edges and the permittivity, and pydefect 0.10.1 for the correction", "known_error": "This sort of defect wasn't checked systematically, but donors' levels deeper than 0.1 eV were 0.4 eV from measured ones on average, and anion vacancies' 0.6 eV, and localised holes were up to 0.8 eV too deep; formation energies were 0.5 eV off for Schottky and Frenkel pairs, nearly all in halides, and a like calculation of neutral oxygen vacancies was 0.8 eV off."}, "notes": ["Charges from +4 to −2 were calculated, in a supercell of 48 atoms whose images lie 10.6 Å apart. There, at one mean-value k-point, away from Γ, VASP relaxed 42 defect structures with PBEsol, and then, with r²SCAN, the best at each charge that the defect held. A relaxation stops, often at its first step in the second functional, once it is predicted to gain under 4 meV more in the first or 8 meV in the second, and that gain is counted. One that runs out of steps may have up to 50 meV left. The size correction (after Kumagai and Oba) uses a static permittivity of 9.2 to 9.3 by axis.", "The remaining notes are on the crystal's structure and ground state.", "The gap in r²SCAN is typically 20 to 30% too narrow, by our tests."], "caution": "Some of these results are doubtful; see the notes after them.", "values": {"host_band_gap_eV": 2.79, "stable_charges": [4, 2, 0, -1, -2], "further_charges_may_be_stable": true, "transition_levels": [{"charges": "+4/+2", "above_valence_band_eV": 0.26, "below_conduction_band_eV": 2.53}, {"charges": "+2/0", "above_valence_band_eV": 0.94, "below_conduction_band_eV": 1.85}, {"charges": "0/-1", "above_valence_band_eV": null, "below_conduction_band_eV": null}, {"charges": "-1/-2", "above_valence_band_eV": 1.5, "below_conduction_band_eV": 1.29, "kind": "hole localised at the defect"}], "formation_energy_with_fermi_level_at_valence_band_top_eV": {"+4": -0.12, "+3": 0.24, "+2": 0.4, "+1": 1.58, "0": 2.28, "-1": 3.48, "-2": 4.98}, "formation_energy_with_fermi_level_in_mid_gap_eV": 2.08, "growth_for_these_energies": {"favours_the_defect": "most", "chemical_potentials_from_elements_at_0_K_eV": {"Mg": -3.35}, "in_equilibrium_with": ["the phases into which the crystal would decompose, in its place", "elemental S", "solid MgS from the Materials Project"]}, "opposite_growth": {"chemical_potentials_from_elements_at_0_K_eV": {"Mg": -2.87}, "in_equilibrium_with": ["the phases into which the crystal would decompose, in its place", "elemental Hg", "solid HgS from the Materials Project", "solid MgS from the Materials Project"], "adds_to_formation_energy_eV": 0.48}, "unpaired_electrons": {"+4": 0, "+2": 0, "0": 0, "-1": 1, "-2": 0}, "capture_of_a_carrier": {"charge_before": -1, "captures": "electron", "zero_phonon_line_eV": 1.29, "relaxation_energy_eV": 0.65, "mean_phonon_energy_meV": 24, "huang_rhys_factor": 26.9, "classical_barrier_to_nonradiative_capture_eV": 0.16, "emission_peak_if_radiative_eV": 0.64, "emission_width_at_300_K_eV": 0.45}}, "structure": {"cell": {"a": 5.691, "c": 11.155}, "sites": [["Mg", "4d", 0, 0.5, 0.25], ["Hg", "2a", 0, 0, 0], ["Zn", "2b", 0, 0, 0.5], ["S", "8i", 0.2326, 0.2326, 0.374]], "relaxed_in": "r²SCAN", "starting_structure": "a calculated one from the Alexandria database"}, "ground_state": {"method": "r²SCAN", "program": "our DFT code", "energy_above_hull_meV_per_atom": 29, "magnetic_order": "none"}, "notes_on_the_results": {"notes": ["Aligned by the mean electrostatic potential, HSE06's valence-band top lies 0.43 eV below r²SCAN's, and its conduction-band bottom 0.18 eV above r²SCAN's, whose gap is 2.18 eV with the supercell's settings. These values leave out spin–orbit coupling, which hardly changes the ground state's gap. Unless it is said below, a deep level stays put while those edges move, so its depth changes by that edge's shift.", "The level (+4/+2) takes more than one electron at once, but there the charge +3 lies 0.09 eV higher, so near that a negative U isn't shown. The level (+2/0) takes more than one electron at once (negative U), and there the charge +1 lies 0.24 eV higher. The level (0/−1) isn't settled, since if the localised hole comes out too deep, it comes out too near the valence band. The crossing (0/−2) doesn't depend on that, and lies 1.35 eV above the valence-band top. At the level (−1/−2) the hole is localised on a single S (one with 1 Hg, 1 Mg and 1 Zn neighbours). Its energy is taken from the orbital that it empties, in the distorted cell with that orbital filled, since r²SCAN would spread it out, and moves with the valence-band top from r²SCAN to HSE06.", "At a charge of −2, its 4 nearest S (at first 2.45 Å away) move about 0.05 Å inwards. At a charge of 0, one S atom nearby moves 1.2 Å towards the site, and then has 1 S at 2.10 Å and 1 Mg at 2.53 Å, while one other S atom moves 0.7 Å. At a charge of +2, one S atom nearby moves 2.3 Å, into the empty site, and then has 2 S at 2.08 to 2.11 Å. At a charge of +4, one S atom nearby moves 2.2 Å, into the empty site, and then has 2 S at 2.01 to 2.10 Å, while one other S atom moves 2.0 Å towards the site, and 4 atoms have between them formed 3 S–S bonds of 2.01 to 2.10 Å. At a charge of −1 the defect has the localised hole. 71% of its orbital is on one S. The S's bond to Zn, of 2.28 Å, lengthens by 0.08 Å, its bond to Mg, of 2.39 Å, lengthens by 0.09 Å, and its bond to Hg, of 2.46 Å, lengthens by 0.16 Å. The S moves 0.33 Å relative to those neighbours.", "These energies put the crystal 29 meV per atom above its competing phases of other formulas, which is within the functional's error, so it is taken as level with them, which narrows the chemical potentials' range or fixes them.", "At a charge of −1 the defect can capture an electron from the conduction-band bottom, which frees 1.29 eV. The atoms then move, by 6.4 amu^½ Å in mass-weighted distance, and give 0.65 eV to phonons, so the emission peaks at 0.64 eV. Of that relaxation, 0.21 eV is the correction for the cell's size, mostly for the ions' polarisation beyond it. The motion and its forces are only those within the cell. By the forces that set off that motion, the phonons' mean energy is 24 meV, and so the Huang–Rhys factor is 27. That makes the band 0.29 eV wide at half its height in the cold, and 0.45 eV at 300 K. The two states' parabolas cross 0.16 eV up, which is the classical barrier to capture without light. Any error in HSE06's gap passes into these energies. Stiff modes rule the phonons' mean energy, so the Huang–Rhys factor is a lower bound. In our tests in GaN, this method's emission peaks were 0.15 to 0.9 eV too low.", "At a charge of 0 or above, the vacancy's holes can bond the anions around it in many ways. So further starting structures brought those anions together, or moved one towards the empty site. The most promising new structures, if any, were also relaxed in r²SCAN, and count where it finds them clearly lower. A still lower one isn't ruled out. That near the valence-band top, and at so high a charge, (+4/+2) may not lie in the gap at all, given the error of the correction for the cell's size.", "These numbers aren't settled, and are only for information. Counted from the valence-band top, the runs put the level (0/−1) at 1.20 eV.", "With the Fermi level less than 0.03 eV above the valence-band top, or less than 0.30 eV below the conduction-band bottom, its energy is below zero, so it would form until it had pushed the Fermi level back.", "The size correction reaches 2.3 eV, so the energy at a charge of +4 is less sure. The level (+4/+2) lies inside r²SCAN's own valence band, and would leave the gap if it moved with that edge to HSE06's. The charge −1 is stable by only 0.15 eV, which is within this method's error, so it may not be stable at all. Only the nearest neighbours are listed, so longer bonds may be left out. HSE06 often makes so wide a gap too narrow, by a few tenths of an eV or, in the widest, by over 2 eV, so levels may lie further from one edge or both than is given, and one just inside the true gap may be missed. The edges' error also passes into the formation energies of charged states, and of those with a shallow or localised carrier."]}, "run_times": {"this_property": ["Our DFT code, r²SCAN single point (8 atoms, 75 k-points): 4 s on 4 vCPUs (AMD EPYC).", "Our DFT code, HSE06 single point (8 atoms, 75 k-points): 25 s on 16 vCPUs (AMD EPYC).", "Our DFT code, r²SCAN single point with band energies (8 atoms, 5×5×5 k-mesh, bands at 4 k-points): 6 s on 4 vCPUs (AMD EPYC).", "Our DFT code, r²SCAN DFPT Γ-point phonons, permittivity and Born charges with their ground state (8 atoms, 75 k-points, further k-points of its own for the field's response): 23 s on 16 vCPUs (AMD EPYC).", "pydefect, finite-size charge corrections, 44 runs: 2 to 4 s each on 4 vCPUs, summing to 1.7 min.", "Its runs, timed or not, include those on the perfect crystal, and any on an element, but not those behind its hull of competing phases."]}}